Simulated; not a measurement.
{"formula": "BiSb3S6", "space_group": "P2_1/m", "property": "Seebeck coefficient against doping and temperature", "of": {"carriers": "holes"}, "method": {"name": "Boltzmann equation at a constant relaxation time, on r²SCAN's bands with spin–orbit coupling and without rVV10", "program": "The DFT code and BoltzTraP2 26.3.1", "known_error": "In our tests on 18 doped crystals with gaps under 1 eV in r²SCAN, it missed 76 measured coefficients by 24 μV/K in the median, and nine in ten by under 100. Our checks add no k-points between the lines that a note describes, so a value can occasionally be off by several times what they show, above all where many bands cross near an edge, as in a supercell."}, "notes": ["Each mass is that of one parabolic band with as many holes and the same conductivity or Seebeck coefficient. Those are of the holes alone, and count the undoped crystal's own among them.", "The values without an axis are for grains of all orientations side by side. In so low a symmetry the axes are the conductivity's principal ones, which are found anew at each doping and temperature.", "While one sign of carrier conducts, the coefficient depends on how the relaxation time changes with energy, and not on its length. The second set of values has scattering in proportion to the density of states, which in doped crystals missed measurements by more, nearly always falling short, and sometimes had the wrong sign.", "The highest power factor is sought among the dopings of 10¹⁷ to 10²¹ per cm³ that give the coefficient the carriers' own sign, and leave the Fermi level within 0.5 eV of the gap.", "Doping only moves the Fermi level in the static crystal's bands, which is crude at 10²¹ per cm³. Phonon drag and polarons are left out, and whether the crystal can be so doped or so heated isn't calculated.", "The remaining notes are on the crystal's structure and ground state.", "Without spin–orbit coupling, a narrow gap in r²SCAN+rVV10 of a compound of Sb, Te, Hg or Tl can be too wide as well as too narrow.", "With spin–orbit coupling a gap in r²SCAN+rVV10 is usually too narrow, so it needn't be nearer the real one than the gap without."], "caution": "Some of these results are doubtful; see the notes after them.", "structure": {"cell": {"a": 11.314, "b": 3.868, "c": 11.591, "beta": 100.21}, "sites": [["Bi", "2e", 0.1803, 0.25, 0.0144], ["Sb", "2e", 0.3419, 0.25, 0.4112], ["Sb", "2e", 0.5783, 0.25, 0.1589], ["Sb", "2e", 0.9665, 0.25, 0.6916], ["S", "2e", 0.1245, 0.25, 0.4525], ["S", "2e", 0.2715, 0.25, 0.7945], ["S", "2e", 0.62, 0.25, 0.4437], ["S", "2e", 0.6159, 0.25, 0.9572], ["S", "2e", 0.7844, 0.25, 0.7751], ["S", "2e", 0.9591, 0.25, 0.1152]], "relaxed_in": "r²SCAN+rVV10", "starting_structure": "a calculated one from the Alexandria database"}, "values": {"net_doping_per_cm3": [1e+18, 1e+19, 1e+20, 1e+21], "seebeck_coefficient_microvolt_per_K": {"300 K": [606, 408, 214, 26], "600 K": [659, 462, 264, 67], "900 K": [126, 479, 295, 104]}, "seebeck_coefficient_with_scattering_by_density_of_states_microvolt_per_K": {"300 K": [584, 388, 209, 38], "600 K": [658, 471, 274, 51], "900 K": [-259, 440, 290, 67]}, "seebeck_coefficient_by_axis_microvolt_per_K": {"best conducting": {"300 K": [609, 412, 220, 40], "600 K": [673, 477, 279, 78], "900 K": [77, 491, 310, 112]}, "second": {"300 K": [600, 402, 204, -3], "600 K": [638, 441, 241, 45], "900 K": [141, 456, 270, 92]}, "third": {"300 K": [609, 411, 215, 12], "600 K": [656, 459, 260, 54], "900 K": [308, 479, 289, 90]}}, "conductivity_over_relaxation_time_1e18_per_ohm_m_s": {"300 K": [0.015, 0.15, 1.4, 13], "600 K": [0.014, 0.14, 1.4, 13], "900 K": [0.029, 0.14, 1.3, 12]}, "conductivity_over_relaxation_time_by_axis_1e18_per_ohm_m_s": {"best conducting": {"300 K": [0.021, 0.21, 2.0, 24], "600 K": [0.022, 0.22, 2.2, 24], "900 K": [0.05, 0.22, 2.2, 22]}, "second": {"300 K": [0.016, 0.16, 1.6, 9.3], "600 K": [0.014, 0.14, 1.3, 8.8], "900 K": [0.024, 0.12, 1.1, 8.3]}, "third": {"300 K": [0.0073, 0.073, 0.73, 5.5], "600 K": [0.007, 0.07, 0.69, 5.5], "900 K": [0.011, 0.066, 0.64, 5.3]}}, "undoped_seebeck_coefficient_microvolt_per_K": {"600 K": -469, "900 K": -288}, "undoped_seebeck_coefficient_with_scattering_by_density_of_states_microvolt_per_K": {"600 K": -716, "900 K": -457}, "undoped_seebeck_coefficient_by_axis_microvolt_per_K": {"best conducting": {"600 K": -525, "900 K": -332}, "second": {"600 K": -446, "900 K": -262}, "third": {"600 K": -230, "900 K": -98}}, "undoped_conductivity_over_relaxation_time_1e18_per_ohm_m_s": {"600 K": 0.0012, "900 K": 0.033}, "undoped_conductivity_over_relaxation_time_by_axis_1e18_per_ohm_m_s": {"best conducting": {"600 K": 0.0021, "900 K": 0.061}, "second": {"600 K": 0.0011, "900 K": 0.027}, "third": {"600 K": 0.00039, "900 K": 0.01}}, "undoped_carriers_of_each_sign_per_cm3": {"600 K": 1.8e+16, "900 K": 5.9e+17}, "fermi_level_below_the_valence_band_top_eV": {"300 K": [-0.12, -0.06, 0.01, 0.18], "600 K": [-0.29, -0.17, -0.04, 0.18], "900 K": [-0.45, -0.29, -0.1, 0.16]}, "conductivity_mass_in_electron_masses": {"300 K": [1.9, 1.9, 1.9, 2.2], "600 K": [2.0, 2.0, 2.0, 2.2], "900 K": [2.1, 2.1, 2.1, 2.4]}, "seebeck_mass_in_electron_masses": {"300 K": [2.4, 2.4, 2.3, 0.86], "600 K": [1.8, 1.8, 1.8, 1.1], "900 K": [1.6, 1.6, 1.5, 1.3]}, "highest_power_factor_over_relaxation_time_1e10_W_per_m_K2_s": {"300 K": 7.1, "600 K": 12, "900 K": 16}, "doping_at_that_power_factor_per_cm3": {"300 K": 2e+20, "600 K": 3e+20, "900 K": 4e+20}, "seebeck_coefficient_at_that_power_factor_microvolt_per_K": {"300 K": 166, "600 K": 180, "900 K": 176}, "gap_of_these_bands_eV": 0.89}, "ground_state": {"method": "r²SCAN+rVV10", "program": "dft", "energy_above_hull_meV_per_atom": 22, "magnetic_order": "none"}, "notes_on_the_results": {"notes": ["The undoped crystal's own electrons and holes change the coefficient by 10 μV/K or more up to 10¹⁹ per cm³ at 900 K, and the second set's often at heavier doping and lower temperature too. Those values hang on the gap, and on giving electrons and holes the same relaxation time. r²SCAN usually makes a gap too narrow. HSE06 gives these bands a gap of 1.24 eV.", "The bands have a gap of 0.89 eV, against a gap of 1.02 eV without spin–orbit coupling.", "Within 0.3 eV of their top, the valence bands have maxima at the zone-boundary point k = (0, 0, 0.5) (one valley) and at the zone-boundary point k = (0.5, 0, 0) (one valley, 0.23 eV lower). Here k is in the reciprocal axes of the conventional cell. Valleys with a barrier of under 15 meV between them count as one. Where two bands cross, the interpolation can make the crossing look like a valley.", "The sums count the calculated bands' states within 1.2 eV of the band edges, with BoltzTraP2's limit on the Fermi function's argument (fd._FD_XMAX) set to 60. For the second set, our script finds the mean squared velocity at each energy in bins of 0.005 meV, on up to eight randomly shifted k-meshes.", "BoltzTraP2 interpolated the bands from 375 k-points that symmetry leaves distinct, and misses further points near the edges by about 1 meV. The crystal's lattice planes lie up to 11.4 Å apart, so each k-point near a band edge was put on a line of 12 across the zone, at right angles to those planes. As a check, the sums were repeated with lines of half as many, and with a Fourier series that is smoother from one line to the next, each time with other random shifts. That changes the given tables of Seebeck coefficients and conductivities by 2% or less, with a coefficient's size taken as at least 86 μV/K and at most 500.", "The undoped values hang on the gap, and the coefficient above all on the assumption that electrons and holes have the same relaxation time. At 600 K they hold only for a perfect crystal, since a real one's defects can outnumber so few carriers. At 300 K so few carriers cross the gap that they aren't given."]}, "run_times": {"this_property": ["r²SCAN single point (20 atoms, 20 k-points): 11 s on 4 vCPUs (AMD EPYC).", "r²SCAN single point (20 atoms, 90 k-points): 12 s on 16 vCPUs (AMD EPYC).", "r²SCAN single point with band energies, 3 runs (20 atoms, 20 k-points): from 8 s (bands at 22 k-points) to 16 s (bands at 72 k-points) on 16 vCPUs (AMD EPYC), summing to 36 s.", "r²SCAN+SOC single point with band energies, 3 runs (20 atoms, 20 k-points): from 32 s (bands at 30 k-points) to 92 s (bands at 94 k-points) on 16 vCPUs (AMD EPYC), summing to 3.0 min.", "r²SCAN+SOC single point with band energies, 2 runs (20 atoms, 20 k-points): 4.1 min (bands at 107 k-points) and 4.7 min (bands at 108 k-points) on 16 vCPUs (Intel Xeon).", "BoltzTraP2, band interpolation and Boltzmann transport, 3 runs (20 atoms, 15 bands): from 8 s (375 irreducible k-points) to 12 s (291 irreducible k-points) on 4 vCPUs (AMD EPYC), summing to 29 s.", "BoltzTraP2, band interpolation and search for valleys (20 atoms, 15 bands, 166 irreducible k-points): 3 s on 4 vCPUs (AMD EPYC).", "Together these used 3.4 vCPU-hours."]}}